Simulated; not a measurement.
{"formula": "Li6UO6", "space_group": "R-3m", "property": "vacancy", "of": {"defect": "O vacancy", "charge": 0}, "method": {"name": "r²SCAN supercell, relaxed in a fixed cell", "program": "dft", "known_error": "In 25 pure metals the vacancy's energy was 0.3 eV from the measured one on average and up to 1.1 eV off, and O's in twelve oxides 0.8 eV and up to 1.9; no alloy or metallic compound was checked, and of magnetic compounds only two oxides, whose O vacancies were 0.3 and 0.9 eV too high."}, "notes": ["It is in a supercell of 78 atoms that repeats every 10.0 Å.", "In the compound the chemical potential of O is at most its element's, and wherever it is lower, the vacancy costs less by as much.", "Only the neutral defect was calculated, though in a crystal with a gap a charged one may cost less.", "The values leave out spin–orbit coupling.", "The remaining notes are on the crystal's structure and ground state.", "Where empty 5f levels set the gap, that in r²SCAN can be far narrower than a hybrid functional's, and we haven't tested it against measurement.", "With spin–orbit coupling a gap in r²SCAN is usually too narrow, so it needn't be nearer the real one than the gap without."], "structure": {"cell": {"a": 8.368, "c": 7.353}, "sites": [["Li", "18f", 0.3551, 0, 0], ["U", "3a", 0, 0, 0], ["O", "18h", 0.1241, 0.8759, 0.1456]], "relaxed_in": "r²SCAN", "starting_structure": "a calculated one from the Materials Project"}, "values": {"formation_energy_with_its_atom_put_in_its_element_eV": 5.09, "the_same_with_no_atom_moved_eV": 5.85, "element_as": "O₂ molecules", "change_of_net_moment_muB": 2.0}, "ground_state": {"method": "r²SCAN", "program": "dft", "energy_above_hull_meV_per_atom": 0, "magnetic_order": "none"}, "notes_on_the_results": {"notes": ["Relaxing moves the nearest atoms: 4 Li by 0.32 to 0.61 Å outwards; 1 U by 0.04 Å outwards.", "The crystal's gap in r²SCAN is 2.39 eV, and the vacancy leaves 1.0 electrons in it, about 1.8 eV above the valence band, and 1.0 electrons in levels about 0.2 eV under the conduction band. Its empty levels lie down to about 0.2 eV under the conduction band. In so small a cell, the vacancy's energy can lie 0.5 eV from a lone one's.", "A learned potential (PET-OMat) gave DFT its first guess, and found no other low minimum by pushing the atoms around this vacancy. From the undistorted crystal, DFT reached the same energy."]}, "run_times": {"this_property": ["The learned potential PET-OMat, relaxations of a supercell with a vacancy (77 atoms, 1 defect position): 83 s on 16 vCPUs (AMD EPYC).", "r²SCAN relaxation in a fixed cell, 5 runs (8 k-points): from 25 s (78 atoms, 5 steps) to 91 s (77 atoms, spin-polarised, 6 steps) on 16 vCPUs (AMD EPYC), summing to 4.3 min.", "r²SCAN single point, 8 runs (77 atoms, spin-polarised): from 45 s (8 k-points) to 2.0 min (3×3×3 k-mesh) on 16 vCPUs (AMD EPYC), summing to 8.3 min.", "r²SCAN single point, 2 runs (13 atoms): 7 s (48 k-points) and 16 s (162 k-points) on 4 vCPUs (AMD EPYC).", "Together these used 3.8 vCPU-hours.", "Its runs, timed or not, include those on the perfect crystal, but not any shared ones behind its element's energy."]}}